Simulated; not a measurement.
{"formula": "Mg4Ni3In8", "space_group": "P-4m2", "property": "optical response and colour of a metal", "method": {"name": "r²SCAN", "program": "dft", "known_error": "In our tests on 21 metals, its reflectance near 633 nm missed the measured one by 4 percentage points in the median, but by 19 to 28 in copper, TiN and AuAl₂, and in an earlier test by 38 in VN."}, "notes": ["The spectrum is that of independent particles, without local fields or spin–orbit coupling. The free electrons' damping isn't calculated, but taken as 0.1 eV. The transitions between bands are smeared by 0.1 eV, and their lifetimes, which would smooth peaks and dips, are left out.", "A reflectance is a flat surface's at normal incidence, and the colour is that of its mirror reflection in daylight. They and ε are means over polarisations. The film is free-standing and has that mean ε, and the sunlight is AM1.5G. The sphere is far smaller than the wavelength, and a value for a range is a mean over photon energy.", "The lowest plasmon is taken as the first energy at which ε₁ rises through zero with an ε₂ under 2, or under 5 if that zero is sharp. The strongest peak of energy loss can lie far higher. Over 8 eV ε₁ often grazes zero, so the plasmon can be many eV wide, and another zero could have counted. Its energy hasn't been tested against measurement."], "values": {"unscreened_plasma_energy_of_free_electrons_eV": 5.85, "least_unscreened_plasma_energy_over_polarisations_eV": 4.91, "polarisation_of_plasmon_and_onset": "across c", "lowest_plasmon_eV": 11.94, "interband_onset_eV": null, "reflectance_percent": {"450 nm": 72, "550 nm": 71, "633 nm": 76, "650 nm": 77}, "permittivity_at_633_nm": {"ε1": -19, "ε2": 16}, "interband_ε2": {"0.5 eV": 168, "0.75 eV": 79, "1 eV": 49, "1.25 eV": 32, "1.5 eV": 25, "2 eV": 16, "3 eV": 11, "5 eV": 3.0}, "plasmonic_quality_−ε1/ε2_at_633_nm": 1.1, "colour_CIELAB": {"L*": 88, "a*": 2, "b*": 0, "C*": 2}, "sunlight_absorbed_by_an_opaque_piece_percent": 21, "daylight_through_a_10_nm_film_percent": 21, "width_of_hyperbolic_range_eV": 0.0, "absorption_of_a_small_sphere_in_water_um2_per_um3": {"400 to 700 nm": 12, "700 to 1350 nm": 2.2}, "mean_interband_ε2_from_800_to_2500_nm": 59}, "structure": {"cell": {"a": 4.373, "c": 16.128}, "sites": [["Mg", "2g", 0, 0.5, 0.1012], ["Mg", "2g", 0, 0.5, 0.5993], ["Ni", "1a", 0, 0, 0], ["Ni", "1b", 0.5, 0.5, 0], ["Ni", "1c", 0.5, 0.5, 0.5], ["In", "2e", 0, 0, 0.2574], ["In", "2f", 0.5, 0.5, 0.2497], ["In", "2g", 0, 0.5, 0.4159], ["In", "2g", 0, 0.5, 0.9109]], "relaxed_in": "r²SCAN", "starting_structure": "a calculated one from the Alexandria database"}, "ground_state": {"method": "r²SCAN", "program": "dft", "energy_above_hull_meV_per_atom": 77, "magnetic_order": "none"}, "notes_on_the_results": {"notes": ["The free electrons' plasma energy is 5.85 eV (6.3 across c and 4.9 along c). The plasmon is given for light polarised across c, where the crystal conducts best. With the transitions between bands, the lowest plasmon lies at 11.94 eV, where that polarisation's ε₁ rises through zero and ε₂, with the free electrons' part, is 0.41.", "For light polarised across c, the ε₂ of the transitions between bands is already over 1 at 0.3 eV, the lowest energy that is looked at, so no onset is given. A clear window, in which it stays under 1 just above the plasmon, is looked for only where the plasmon lies under 5 eV.", "At 633 nm, depending on the polarisation, it reflects 78% across c and 72% along c, a contrast of 6 points.", "The absorption of a small sphere of it in water has no strong, clear peak between 0.5 and 5 eV, but rises to 139 μm² per μm³ by 5 eV. The sphere's plasmon needs ε₁ near −3.5 and a small ε₂."]}, "run_times": {"this_property": ["r²SCAN single point with independent-particle optics (15 atoms, 196 k-points, 98-point k-mesh for the optics, 207 bands, k·p interpolation between the k-points): 2.1 min on 4 vCPUs (AMD EPYC)."]}}